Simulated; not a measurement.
{"formula": "NdPdSn", "space_group": "Pnma", "property": "surface energy and work function", "of": {"face": "(0 0 1)", "termination": "PdSn, with Nd at 0.94 Å beneath it as cut"}, "method": {"name": "r²SCAN on a slab", "program": "our DFT code", "known_error": "In our r²SCAN tests, work functions were 0.2 eV too low on average and up to 0.7 (37 faces of 16 crystals), and five elements' mean surface energies within 21% of measurement; compounds' are untested."}, "notes": ["The surface stress is rough: in our test on one face of a metal, it went from 0.8 to 1.9 N/m with the mesh and the thickness.", "The cut breaks 11.3 Nd–Pd (3.16 to 3.42 Å), 11.3 Nd–Sn (3.35 to 3.36 Å) and 11.3 Pd–Sn (2.72 Å) bonds per nm², for the two new faces together.", "The slab is bare and stoichiometric. A learned potential (PET-OMat) chose its cut and starting positions, from which r²SCAN relaxed it. A reconstruction may have been missed, and no other thickness was tried.", "The values leave out spin–orbit coupling.", "The remaining notes are on the crystal's structure and ground state.", "Nd is calculated as trivalent, with its 4f electrons held in the core, so their moment and levels are left out. Its PAW file is pslibrary's, regenerated with an added f projector that was set by agreement with VASP.", "The ground state's values with spin–orbit coupling are our DFT code's without it, plus the changes that VASP finds in r²SCAN, since our DFT code can't add it with our PAW files that hold 4f electrons in the core."], "structure": {"cell": {"a": 7.511, "b": 4.703, "c": 7.987}, "sites": [["Nd", "4c", 0.0119, 0.25, 0.2034], ["Pd", "4c", 0.3015, 0.25, 0.9163], ["Sn", "4c", 0.19, 0.25, 0.588]], "relaxed_in": "r²SCAN", "starting_structure": "a calculated one from the Materials Project", "slab": {"atoms": 24, "thickness_A": 16.0, "surface_cell": {"a": 4.7, "b": 7.51, "gamma": 90.0}}}, "values": {"surface_energy_J_per_m2": 1.29, "work_function_eV": 4.28, "tensile_surface_stress_averaged_over_directions_N_per_m": 1.2, "outer_atoms_move_out_from_slab_middle_A": {"Sn": 0.02, "Pd": -0.34}}, "ground_state": {"method": "r²SCAN", "program": "our DFT code", "energy_above_hull_meV_per_atom": 0, "magnetic_order_without_4f_moments": "none"}, "notes_on_the_results": {"notes": ["Another cut of this face gives 1.36 J/m²."]}, "run_times": {"this_property": ["The learned potential PET-OMat, first guess at the structure, which DFT may not use (12 atoms): 8 s on 4 vCPUs (Intel Xeon).", "The learned potential PET-OMat, screening and relaxations of candidate slabs, 3 runs (at most 112 atoms): from 44 s (1 face) to 2.5 min (13 faces) on 16 vCPUs, summing to 4.0 min.", "Our DFT code, r²SCAN relaxation in a fixed cell, 4 runs (24 atoms, cell with vacuum): from 32 s (40 k-points, 6 steps) to 70 s (32 k-points, 6 steps) on 16 vCPUs, summing to 3.4 min.", "Our DFT code, r²SCAN single point, 7 runs: from 20 s (24 atoms, 84 k-points, cell with vacuum) to 1.8 min (24 atoms, 96 k-points, cell with vacuum) on 16 vCPUs, summing to 4.8 min.", "Together these used 3.3 vCPU-hours.", "These runs were for 4 cuts of its faces together."]}}